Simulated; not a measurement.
{"material": "amorphous SiO₂/largely crystalline HfO₂ with an oxide layer of 50% P and 50% V, at 10.9×10¹⁴ cations/cm²", "family": "thinner and thicker dipole layers between amorphous silica and largely crystalline hafnia", "design": {"dopant": "P", "codopant": "V", "share": 50, "cations": 12}, "added_cations_1e14_per_cm2": {"P": 5.44, "V": 5.44}, "method": "Learned potentials made this structure. NEP89 quenched the two films, and PET-MAD relaxed them, and then, with every mass set to 25 u, melted the middle of the stack at 5000 K, held it at 3200 K for 4.5 ps, cooled it to 1400 K in 9 ps and then to 100 K, and relaxed it. r²SCAN at 500 eV (PAW, Γ point, dipole correction) then relaxed it for up to 12 steps, towards 0.12 eV/Å. Atoms tagged 0 stayed where the potentials put them, and those tagged 2 moved as one body. The undoped stacks' and crystalline oxides' values were calculated beforehand in the DFT code, with the same PAW files. A threshold shift is the vacuum step of a blank, which is the same stack with a layer of HfO₂, less this stack's. In trials with P alone, at eight cations a cell, no chain of bonds joined the silica to the hafnia in 3 of 16 cells. The shift of such a cell is that of two separate faces with the oxide between them, and not of a bonded gate stack. The blank's layer has as many cations as this one. What HSE06 adds to the blank is taken from a blank with eight. No cell was tested for whether bonds still join the silica to the hafnia.", "check_against_measurements": "At this dose the method failed its check. With La, Al and Y, mean shifts from the blank were 0.37 V off, where predicting no shift gives 0.29, though the three came out in the measured order. From the stack with no layer, which wasn't the check's zero, they were 0.20 V off. The measured values were interpolated or scaled from other doses, and the other elements and quantities are unchecked at this one. No measured shift was compared for P. No measured shift was compared for V.", "limits": "There is no silicon channel, gate metal or fixed charge, and the layer was put at the interface by hand. The potentials have no explicit long-range electrostatics. PET-MAD's energies favour large dipoles more than r²SCAN's do, so it probably exaggerates differences between layers. The slab's free faces can set its gap. The melt's height is fixed by an assumed volume for each oxide, which the added thickness mostly repeats.", "note": "This is one small glass. Its step scatters from glass to glass by 0.6 to 1.2 V, depending on the layer, so only the mean of many is a prediction. A state's shares are as the DFT code divides it among the atoms, and another division would give other shares.", "zero_of_the_shifts": "The blank only adds HfO₂ to HfO₂, which should shift nothing, yet its vacuum step lies 0.41 ± 0.05 V from that of the stack with no layer, for an unknown cause. So the zero of these shifts is unsure by about that much, and those from the blank were mostly more negative than the measured ones.", "r2SCAN": {"vacuum_step_hafnia_less_silica_eV": -1.394, "slab_gap_eV": 1.397, "highest_filled_state_shares": {"O": 0.97, "Si": 0.0, "Hf": 0.0, "V": 0.03, "P": 0.0}, "lowest_empty_state_shares": {"O": 0.25, "Si": 0.0, "Hf": 0.02, "V": 0.73, "P": 0.01}, "threshold_shift_V": -0.015, "largest_force_left_eV_per_angstrom": 0.321, "dopants": {"P": {"effective_coordination_number": 3.85, "oxygen_bond_angstrom": 1.533, "share_of_its_oxygens_on_Si": 0.1, "share_of_its_oxygens_on_Hf": 0.38}, "V": {"effective_coordination_number": 3.49, "oxygen_bond_angstrom": 1.692, "share_of_its_oxygens_on_Si": 0.1, "share_of_its_oxygens_on_Hf": 0.19}}, "Si_O_Si_bridges": 46, "oxygens_on_one_Si": 4, "O_O_bonds": 0}, "structure_from_the_learned_potentials": {"cell_angstrom": [10.5, 10.5, 32.0], "elements": "O O Si O O O O O O O Si O O O Si Si O O Si Si O O Si Si O O Si O Si Si O Si Si Si Si Si O Si Si O Si O Si O O O O O Si O O O O O O Si O O O O O O O Si O O Si O O O O O Hf O O Hf O O O O O Hf Hf Hf O Hf O O O O Hf O O O Hf O O Hf Hf O O O O O O O Hf O O O Hf Hf Hf O O O O O O O O Hf O O O Hf Hf Hf O Hf O Hf O O Hf O O O O Hf Hf Hf O O O O O O O O O V O V O O O O P V O O O O O O O O V O O P O O P O V O P O O O O P P V", "tags": "010111010010110100001001011111000111000000000101000011110111110111111000211212212211112222212211112211211212211121122121221121121222211211221221111111111111111111111111111111111111111111", "positions_angstrom": [[8.918, 8.432, 8.309], [1.88, 8.553, 12.332], [9.775, 1.052, 7.075], [7.92, 10.273, 9.958], [9.553, 8.646, 11.001], [5.687, 0.782, 11.001], [4.837, 8.443, 7.907], [9.35, 6.665, 12.566], [6.283, 1.078, 8.522], [0.777, 1.049, 6.488], [6.456, 7.93, 11.79], [5.702, 6.305, 5.478], [1.145, 10.202, 10.358], [4.821, 6.498, 9.869], [7.134, 6.383, 6.35], [1.87, 10.084, 11.804], [3.78, 4.45, 5.223], [2.109, 9.531, 5.363], [1.842, 8.138, 6.204], [5.511, 2.351, 7.877], [7.578, 8.541, 12.793], [2.535, 3.349, 7.177], [4.111, 5.93, 5.874], [7.906, 3.885, 10.326], [6.579, 3.515, 7.654], [1.07, 0.517, 12.856], [0.623, 1.115, 9.754], [3.813, 4.911, 11.662], [9.147, 8.248, 12.534], [8.434, 8.767, 9.815], [4.159, 5.885, 7.498], [8.142, 3.76, 7.376], [2.794, 3.078, 8.746], [0.713, 2.019, 12.446], [2.303, 4.392, 11.406], [10.003, 5.265, 12.298], [8.94, 2.442, 6.776], [2.239, 0.499, 6.061], [9.228, 8.556, 6.718], [8.087, 7.658, 5.949], [5.133, 6.892, 8.341], [8.111, 5.044, 6.351], [3.501, 2.99, 5.912], [4.367, 2.756, 8.946], [4.866, 2.257, 6.402], [0.048, 2.011, 10.97], [2.849, 6.98, 5.555], [6.427, 4.532, 10.539], [3.508, 9.333, 8.236], [3.264, 0.193, 7.342], [6.653, 6.576, 7.893], [2.259, 8.384, 7.773], [7.186, 7.841, 10.312], [1.024, 5.364, 11.762], [1.934, 3.08, 12.342], [4.55, 10.172, 11.104], [0.204, 7.961, 6.261], [2.259, 4.184, 9.789], [7.706, 2.299, 10.497], [5.949, 6.467, 12.206], [5.163, 8.87, 11.794], [3.313, 0.256, 11.908], [8.663, 4.085, 8.887], [6.925, 1.001, 10.009], [3.791, 9.752, 9.735], [8.998, 4.393, 11.409], [5.238, 5.5, 11.112], [1.928, 1.774, 9.116], [9.943, 4.631, 13.845], [9.102, 10.183, 6.466], [2.8, 1.732, 5.13], [9.939, 0.973, 8.695], [10.411, 8.021, 26.443], [8.648, 5.322, 23.293], [8.354, 7.947, 22.807], [6.91, 2.774, 26.446], [0.305, 2.862, 18.258], [1.664, 4.067, 26.818], [3.411, 1.298, 25.056], [8.105, 3.868, 17.756], [10.409, 9.273, 24.86], [3.411, 2.772, 26.444], [3.297, 1.386, 22.632], [0.011, 1.142, 22.527], [3.629, 6.523, 18.804], [0.054, 8.149, 22.83], [8.661, 1.628, 26.87], [3.411, 6.549, 25.058], [6.912, 6.548, 25.058], [8.659, 9.317, 26.818], [8.661, 5.436, 25.345], [3.363, 9.397, 18.661], [10.412, 6.551, 25.054], [1.66, 1.626, 26.868], [1.736, 3.05, 19.888], [4.208, 0.612, 16.746], [5.039, 5.493, 23.213], [10.423, 4.39, 22.647], [3.411, 8.022, 26.445], [5.16, 1.626, 26.869], [1.995, 7.938, 22.97], [4.012, 7.668, 20.946], [10.41, 1.3, 25.057], [5.702, 7.928, 22.814], [10.022, 5.375, 18.482], [5.161, 6.876, 26.87], [9.336, 6.685, 19.889], [6.91, 9.272, 24.861], [10.41, 4.023, 24.863], [2.727, 1.274, 18.99], [6.945, 2.816, 22.795], [1.607, 9.995, 19.96], [6.912, 8.021, 26.445], [10.301, 6.538, 21.631], [5.753, 0.686, 19.102], [5.157, 4.067, 26.818], [8.657, 4.068, 26.82], [8.562, 9.841, 17.089], [6.911, 1.299, 25.058], [9.132, 2.698, 22.668], [8.663, 6.876, 26.87], [5.161, 0.186, 25.345], [8.687, 0.148, 23.239], [1.417, 2.638, 22.955], [3.41, 4.022, 24.86], [3.477, 4.411, 22.676], [6.975, 6.225, 22.448], [1.66, 0.187, 25.342], [1.703, 5.215, 23.291], [5.16, 5.437, 25.345], [5.16, 9.316, 26.818], [8.659, 0.187, 25.345], [6.91, 4.021, 24.862], [5.018, 10.479, 23.218], [3.781, 8.744, 22.694], [1.659, 9.317, 26.816], [2.916, 4.11, 18.482], [0.182, 9.596, 21.5], [3.411, 9.271, 24.86], [10.411, 2.772, 26.446], [7.061, 9.428, 22.746], [1.66, 5.437, 25.345], [1.66, 6.876, 26.87], [3.481, 5.623, 16.538], [1.986, 9.286, 15.01], [0.326, 4.06, 20.75], [8.311, 0.446, 19.379], [6.734, 9.537, 20.717], [6.914, 1.437, 21.22], [5.549, 4.189, 13.534], [7.019, 5.1, 15.469], [1.755, 6.078, 16.068], [3.28, 2.908, 21.209], [4.046, 0.366, 18.392], [1.264, 7.194, 17.061], [0.13, 10.259, 18.584], [7.574, 6.409, 17.762], [5.29, 4.793, 18.032], [9.155, 9.835, 18.417], [1.25, 8.364, 13.978], [1.541, 6.665, 14.418], [7.59, 6.437, 20.592], [2.804, 5.504, 20.899], [3.226, 10.266, 21.347], [10.049, 8.843, 13.739], [4.416, 1.252, 14.019], [9.476, 3.096, 15.816], [5.959, 2.916, 15.718], [6.963, 5.028, 17.29], [4.861, 2.675, 23.106], [1.71, 7.714, 19.953], [6.456, 3.88, 14.625], [0.906, 1.332, 20.698], [3.029, 2.904, 15.481], [6.904, 0.409, 20.086], [0.746, 4.734, 16.329], [9.994, 4.02, 17.459], [6.744, 4.3, 21.738], [3.815, 5.2, 17.98], [1.7, 0.212, 23.337], [9.076, 8.514, 19.232], [7.812, 3.236, 13.973], [9.995, 2.237, 13.52], [2.953, 6.868, 20.231], [9.32, 3.318, 14.354], [4.325, 1.955, 15.432]]}, "structure_after_r2SCAN": {"cell_angstrom": [10.5, 10.5, 32.0], "elements": "O O Si O O O O O O O Si O O O Si Si O O Si Si O O Si Si O O Si O Si Si O Si Si Si Si Si O Si Si O Si O Si O O O O O Si O O O O O O Si O O O O O O O Si O O Si O O O O O Hf O O Hf O O O O O Hf Hf Hf O Hf O O O O Hf O O O Hf O O Hf Hf O O O O O O O Hf O O O Hf Hf Hf O O O O O O O O Hf O O O Hf Hf Hf O Hf O Hf O O Hf O O O O Hf Hf Hf O O O O O O O O O V O V O O O O P V O O O O O O O O V O O P O O P O V O P O O O O P P V", "tags": "010111010010110100001001011111000111000000000101000011110111110111111000211212212211112222212211112211211212211121122121221121121222211211221221111111111111111111111111111111111111111111", "positions_angstrom": [[8.918, 8.432, 8.309], [1.897, 8.636, 12.525], [9.775, 1.052, 7.075], [7.961, 10.299, 9.95], [9.527, 8.613, 11.004], [5.719, 0.746, 11.009], [4.837, 8.443, 7.907], [9.408, 6.719, 12.686], [6.283, 1.078, 8.522], [0.777, 1.049, 6.488], [6.424, 7.933, 11.78], [5.702, 6.305, 5.478], [1.141, 10.224, 10.444], [4.815, 6.504, 9.868], [7.134, 6.383, 6.35], [1.896, 10.127, 11.888], [3.78, 4.45, 5.223], [2.109, 9.531, 5.363], [1.842, 8.138, 6.204], [5.511, 2.351, 7.877], [7.543, 8.544, 12.784], [2.535, 3.349, 7.177], [4.111, 5.93, 5.874], [7.916, 3.908, 10.337], [6.579, 3.515, 7.654], [1.116, 0.586, 12.918], [0.61, 1.119, 9.789], [3.809, 4.932, 11.661], [9.119, 8.283, 12.552], [8.423, 8.776, 9.812], [4.159, 5.885, 7.498], [8.142, 3.76, 7.376], [2.794, 3.078, 8.746], [0.717, 2.06, 12.48], [2.293, 4.431, 11.393], [10.014, 5.313, 12.334], [8.94, 2.442, 6.776], [2.239, 0.499, 6.061], [9.228, 8.556, 6.718], [8.087, 7.658, 5.949], [5.133, 6.892, 8.341], [8.111, 5.044, 6.351], [3.501, 2.99, 5.912], [4.367, 2.756, 8.946], [4.866, 2.257, 6.402], [0.026, 2.017, 11.012], [2.849, 6.98, 5.555], [6.429, 4.548, 10.517], [3.508, 9.333, 8.236], [3.264, 0.193, 7.342], [6.653, 6.576, 7.893], [2.259, 8.384, 7.773], [7.145, 7.882, 10.294], [1.024, 5.415, 11.758], [1.92, 3.135, 12.339], [4.547, 10.17, 11.107], [0.204, 7.961, 6.261], [2.263, 4.204, 9.778], [7.702, 2.321, 10.508], [5.958, 6.454, 12.202], [5.11, 8.839, 11.784], [3.344, 0.308, 11.925], [8.663, 4.085, 8.887], [6.94, 1.009, 10.009], [3.776, 9.764, 9.737], [8.986, 4.473, 11.425], [5.237, 5.503, 11.104], [1.914, 1.787, 9.143], [10.008, 4.662, 13.877], [9.102, 10.183, 6.466], [2.8, 1.732, 5.13], [9.939, 0.973, 8.695], [10.68, 7.989, 26.843], [8.884, 5.256, 23.7], [8.608, 7.916, 23.202], [7.179, 2.741, 26.846], [0.322, 2.899, 18.564], [1.932, 4.034, 27.218], [3.679, 1.266, 25.456], [8.115, 3.831, 17.868], [10.678, 9.24, 25.26], [3.679, 2.74, 26.844], [3.508, 1.387, 22.979], [0.204, 1.12, 22.899], [3.837, 6.485, 19.142], [0.328, 8.159, 23.303], [8.93, 1.595, 27.27], [3.679, 6.517, 25.458], [7.18, 6.516, 25.458], [8.928, 9.284, 27.218], [8.93, 5.404, 25.745], [3.492, 9.375, 19.082], [10.68, 6.518, 25.454], [1.928, 1.593, 27.268], [1.822, 3.032, 20.234], [4.44, 0.52, 17.162], [5.324, 5.457, 23.615], [10.697, 4.386, 23.039], [3.68, 7.99, 26.845], [5.429, 1.594, 27.269], [2.279, 7.954, 23.391], [4.19, 7.758, 21.233], [10.679, 1.267, 25.457], [5.964, 7.874, 23.158], [9.986, 5.362, 18.68], [5.43, 6.844, 27.27], [9.912, 6.482, 20.386], [7.178, 9.239, 25.261], [10.678, 3.991, 25.263], [2.932, 1.286, 19.359], [7.199, 2.786, 23.142], [1.782, 9.982, 20.348], [7.181, 7.989, 26.845], [10.66, 6.478, 22.256], [5.949, 0.62, 19.535], [5.425, 4.034, 27.218], [8.926, 4.036, 27.22], [8.793, 9.485, 17.524], [7.18, 1.267, 25.458], [9.356, 2.69, 22.998], [8.932, 6.843, 27.27], [5.429, 0.153, 25.745], [8.953, 0.104, 23.641], [1.543, 2.649, 23.233], [3.679, 3.99, 25.26], [3.772, 4.404, 23.042], [7.292, 6.185, 22.796], [1.928, 0.154, 25.742], [2.0, 5.157, 23.694], [5.429, 5.404, 25.746], [5.429, 9.284, 27.218], [8.928, 0.155, 25.745], [7.179, 3.989, 25.262], [5.282, 10.435, 23.608], [4.059, 8.731, 23.063], [1.927, 9.284, 27.216], [2.845, 4.188, 18.814], [0.457, 9.558, 21.908], [3.68, 9.238, 25.261], [10.68, 2.74, 26.846], [7.309, 9.395, 23.14], [1.928, 5.404, 25.746], [1.928, 6.844, 27.27], [3.417, 5.681, 16.845], [1.749, 9.497, 15.187], [0.5, 4.278, 21.016], [8.506, 0.233, 19.739], [6.906, 9.414, 21.115], [7.206, 1.297, 21.624], [5.564, 4.002, 13.497], [6.793, 4.895, 15.572], [1.698, 6.194, 16.358], [3.393, 2.896, 21.56], [4.238, 0.322, 18.8], [1.196, 7.219, 17.442], [0.33, 10.126, 18.972], [7.356, 6.352, 17.734], [5.226, 4.606, 18.178], [9.388, 9.577, 18.845], [1.141, 8.505, 14.136], [1.396, 6.849, 14.738], [8.137, 6.255, 21.011], [3.152, 5.509, 21.31], [3.435, 10.283, 21.739], [9.967, 8.985, 13.739], [4.725, 0.305, 14.309], [9.545, 3.196, 15.901], [6.035, 2.544, 15.559], [6.879, 4.907, 17.383], [5.093, 2.644, 23.424], [1.851, 7.551, 20.328], [6.431, 3.686, 14.618], [1.008, 1.324, 21.016], [3.188, 2.193, 15.24], [7.122, 0.275, 20.472], [0.777, 4.787, 16.583], [10.002, 4.011, 17.682], [6.963, 4.255, 22.085], [3.813, 5.189, 18.246], [1.928, 0.254, 23.734], [9.419, 8.303, 19.723], [7.891, 3.281, 14.014], [10.054, 2.268, 13.613], [3.189, 6.842, 20.582], [9.384, 3.365, 14.435], [4.537, 1.367, 15.471]]}, "run_times": ["melt and quench of 2 cells with the learned potential PET-MAD, 64 runs (186 atoms): 2,482 to 6,458 s each on 4 vCPUs (AMD EPYC, Intel Xeon).", "r²SCAN relaxation, 127 runs (186 atoms): 178 to 1,046 s each on 16 vCPUs (AMD EPYC, Intel Xeon).", "HSE06 single point, 4 runs (186 atoms): 775 to 1,343 s each on 16 vCPUs (AMD EPYC, Intel Xeon)."]}